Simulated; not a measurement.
{"material": "amorphous Si₆₂B₃₂P₆ oxide", "family": "silicate glasses and oxynitrides", "design": {"base": "Si", "second": "B", "second_percent": 32, "third": "P", "third_percent": 6, "fourth": null, "fourth_percent": 0, "nitrogen": 0}, "nominal_atomic_percent": {"B": 11.15, "O": 65.16, "P": 2.09, "Si": 21.6}, "method": "One cell of this glass, which learned potentials quenched from the melt and DFT then relaxed. One cell's values scatter about the glass's. Springs kept the hot anions from pairing. So fast a quench leaves more disorder than a real glass has, and the composition may really crystallise or unmix. VASP then calculated the cells in r²SCAN+rVV10 at one k-point, without spin. A cell counts as relaxed if no force is over 0.15 eV/Å. A learned potential proposes how the ions follow a strain or a field, and directions in which it slides are pinned. That can leave one cell's modulus a fifth too high. The moduli are Voigt's averages, an upper bound. Neighbours are counted within 1.32 times the cation's usual distance to its three nearest anions, and their means are over the cations. The mean bond length averages each kind of bond's median. The formation energy is from the elements' crystals and molecules, whose runs had their own cutoff and k-meshes, with no correction. The electrons' responses are plain r²SCAN's. The spectrum is of independent electrons on a finer mesh, with the empty bands raised by HSE06's shift. Tauc's line is fitted where α is 30,000 to 200,000 per cm, and no gap is given where it ends well below the cells' lowest transitions. The index is at 633 nm, from ε∞ in a finite field, with that spectrum's dispersion.", "check_against_measurements": {"summary": "Against measurements on dense films and bulk glasses of oxides and oxynitrides, this method's mean error, and its root-mean-square error in a change, were: density 1% low and 5% (45 cases); Young's modulus 18% low and 21% (29 cases); index 1% high and 3% (34 cases); dielectric constant κ 3% low and 37% (76 cases); Tauc gap 13% low and 23% (31 cases, and 1 with no value). Over amorphous materials of all sorts, they were 1% high and 2% for 50 bond lengths, and 1% high and 13% for 53 coordination numbers. No formation energy or thermal conductivity was compared.", "properties": {"density": {"bar": "met", "least_change_taken_as_resolved": "12%"}, "Young's modulus": {"bar": "missed, with an error in a change of 21% (23% among films), against a bar of 11% and 64% for predicting no change", "least_change_taken_as_resolved": "26%"}, "refractive index": {"bar": "missed, with an error in a change of 4.1% among films, against a bar of 3.5% and 19% for predicting no change", "least_change_taken_as_resolved": "7%"}, "dielectric constant κ": {"bar": "missed, with an error in a change of 37% (45% among films), against a bar of 15% and 90% for predicting no change", "least_change_taken_as_resolved": "57%"}, "Tauc gap": {"bar": "missed, with an error in a change of 23%, against a bar of 9% and 39% for predicting no change", "least_change_taken_as_resolved": "26%"}, "mean bond length": {"bar": "missed, with an error in a change of 2.7% among films, against a bar of 2% and 22% for predicting no change", "least_change_taken_as_resolved": "4%"}, "mean coordination number": {"bar": "missed, with an error in a change of 13% (15% among films), against a bar of 10% and 69% for predicting no change", "least_change_taken_as_resolved": "17%"}}}, "atoms_in_the_cell": {"B": 10, "O": 64, "P": 2, "Si": 22}, "density_g_per_cm3": 2.327, "youngs_modulus_gpa": 55.904, "mean_coordination": 3.706, "mean_bond_length_angstrom": 1.556, "formation_energy_ev_per_atom": -2.79, "bulk_modulus_gpa": 38.338, "shear_modulus_gpa": 22.238, "failures": [], "structure_from_the_learned_potential": {"cubic_cell_side_angstrom": 10.858, "positions_angstrom": {"B": [[4.997, 5.428, 2.022], [2.498, 5.738, 1.425], [4.112, 2.736, 0.367], [8.17, 9.442, 9.098], [2.297, 7.914, 9.563], [3.185, 1.234, 9.559], [9.563, 0.566, 2.418], [2.486, 4.729, 6.248], [3.289, 9.944, 10.537], [4.725, 3.129, 2.77]], "O": [[10.441, 8.535, 0.629], [8.213, 3.818, 2.106], [7.422, 6.05, 7.136], [5.816, 6.486, 2.042], [0.149, 4.512, 4.231], [7.444, 9.427, 7.966], [10.746, 10.777, 2.167], [6.275, 8.867, 1.22], [0.603, 1.912, 8.155], [5.363, 6.009, 9.817], [9.099, 8.699, 5.593], [8.146, 7.203, 1.021], [7.409, 10.402, 4.623], [7.898, 2.037, 0.054], [6.05, 4.402, 5.727], [10.246, 3.96, 6.845], [4.844, 5.917, 7.281], [1.549, 9.207, 2.767], [10.017, 3.639, 0.257], [10.831, 10.613, 9.654], [8.362, 10.792, 2.26], [0.67, 4.379, 9.158], [6.209, 4.107, 8.236], [10.338, 10.603, 7.05], [1.956, 0.749, 3.539], [8.69, 3.303, 4.823], [6.395, 1.362, 8.753], [10.132, 6.347, 2.323], [0.863, 8.493, 6.423], [5.123, 2.179, 6.424], [5.401, 4.324, 2.69], [5.626, 10.841, 2.695], [9.001, 1.4, 8.598], [2.889, 7.861, 4.67], [7.086, 1.897, 3.458], [2.729, 10.79, 9.642], [4.222, 10.429, 0.544], [5.142, 8.273, 8.334], [7.474, 8.001, 3.497], [9.207, 5.853, 4.952], [4.087, 8.683, 2.56], [5.053, 3.456, 10.529], [2.002, 3.733, 7.027], [10.21, 6.143, 10.598], [3.072, 2.091, 10.606], [3.818, 1.597, 8.431], [3.54, 4.41, 5.462], [1.542, 5.036, 0.717], [1.912, 5.983, 6.296], [7.904, 10.401, 10.056], [6.367, 8.436, 5.882], [3.799, 5.357, 1.333], [4.189, 2.508, 1.702], [0.077, 10.206, 4.538], [4.598, 2.607, 4.006], [9.665, 1.832, 2.898], [0.527, 7.182, 4.338], [1.001, 8.165, 9.295], [5.213, 10.539, 7.11], [2.182, 6.796, 2.235], [2.979, 6.918, 8.907], [2.995, 8.611, 10.532], [7.474, 4.554, 10.546], [9.249, 8.62, 9.175]], "P": [[6.252, 5.185, 7.059], [0.977, 10.563, 3.291]], "Si": [[4.781, 3.363, 5.408], [10.435, 0.683, 8.365], [6.028, 4.519, 9.827], [0.621, 3.501, 7.816], [4.576, 6.805, 8.639], [7.62, 8.81, 4.91], [8.419, 3.519, 0.514], [9.741, 7.1, 0.95], [6.017, 9.15, 7.293], [7.756, 1.097, 9.589], [10.631, 9.019, 9.94], [7.09, 0.308, 3.246], [0.222, 4.784, 10.645], [8.419, 2.78, 3.331], [6.946, 7.62, 1.995], [1.601, 7.357, 5.526], [10.494, 9.463, 5.923], [10.424, 6.02, 3.849], [5.178, 1.193, 7.679], [5.012, 9.707, 1.745], [2.694, 8.1, 3.065], [9.775, 4.354, 5.362]]}}, "structure_relaxed_by_dft": {"cubic_cell_side_angstrom": 10.894, "positions_angstrom": {"B": [[5.013, 5.456, 2.025], [2.503, 5.764, 1.419], [4.15, 2.753, 0.368], [8.197, 9.468, 9.151], [2.309, 7.948, 9.588], [3.203, 1.245, 9.602], [9.554, 0.541, 2.427], [2.502, 4.743, 6.281], [3.296, 9.984, 10.573], [4.759, 3.145, 2.785]], "O": [[10.49, 8.556, 0.633], [8.23, 3.817, 2.11], [7.441, 6.064, 7.145], [5.843, 6.51, 2.022], [0.146, 4.527, 4.236], [7.469, 9.44, 8.018], [10.722, 10.752, 2.198], [6.287, 8.9, 1.237], [0.598, 1.923, 8.19], [5.381, 6.031, 9.843], [9.148, 8.754, 5.573], [8.179, 7.249, 1.032], [7.418, 10.436, 4.636], [7.929, 2.049, 0.048], [6.07, 4.41, 5.761], [10.291, 3.966, 6.853], [4.868, 5.928, 7.308], [1.534, 9.23, 2.788], [10.046, 3.663, 0.269], [10.864, 10.637, 9.679], [8.341, 10.821, 2.264], [0.645, 4.395, 9.189], [6.242, 4.132, 8.266], [10.376, 10.632, 7.08], [1.932, 0.768, 3.43], [8.73, 3.299, 4.828], [6.424, 1.369, 8.788], [10.157, 6.376, 2.34], [0.87, 8.518, 6.433], [5.152, 2.187, 6.459], [5.408, 4.359, 2.714], [5.619, 10.871, 2.716], [9.035, 1.387, 8.631], [2.886, 7.88, 4.669], [7.098, 1.903, 3.475], [2.723, 10.842, 9.695], [4.247, 10.46, 0.535], [5.161, 8.291, 8.343], [7.488, 8.027, 3.511], [9.23, 5.859, 4.966], [4.077, 8.717, 2.552], [5.085, 3.478, 10.561], [2.011, 3.762, 7.08], [10.238, 6.165, 10.645], [3.099, 2.117, 10.642], [3.85, 1.582, 8.471], [3.553, 4.401, 5.496], [1.546, 5.066, 0.704], [1.933, 6.002, 6.307], [7.931, 10.441, 10.099], [6.415, 8.466, 5.911], [3.809, 5.385, 1.342], [4.251, 2.516, 1.703], [0.135, 10.275, 4.578], [4.632, 2.622, 4.025], [9.668, 1.813, 2.894], [0.524, 7.191, 4.36], [1.007, 8.191, 9.33], [5.258, 10.574, 7.141], [2.183, 6.826, 2.227], [2.998, 6.954, 8.929], [3.006, 8.647, 10.559], [7.5, 4.572, 10.586], [9.279, 8.642, 9.229]], "P": [[6.274, 5.2, 7.084], [0.962, 10.594, 3.277]], "Si": [[4.805, 3.366, 5.437], [10.476, 0.681, 8.392], [6.055, 4.542, 9.858], [0.619, 3.514, 7.846], [4.594, 6.826, 8.661], [7.652, 8.844, 4.919], [8.445, 3.531, 0.516], [9.774, 7.128, 0.961], [6.053, 9.178, 7.323], [7.785, 1.101, 9.622], [10.67, 9.042, 9.976], [7.082, 0.311, 3.262], [0.217, 4.805, 10.681], [8.437, 2.781, 3.338], [6.968, 7.651, 2.002], [1.606, 7.374, 5.541], [10.548, 9.507, 5.937], [10.45, 6.037, 3.864], [5.21, 1.194, 7.711], [5.017, 9.74, 1.752], [2.688, 8.127, 3.065], [9.808, 4.359, 5.369]]}}, "run_times": ["melt and quench on the learned potential PET-MAD-S 1.6 (with VASP's single points, to correct its pressure), 6 runs (98 to 103 atoms): 6,481 to 7,931 s each on 4 vCPUs (AMD EPYC).", "r²SCAN+rVV10 relaxation in VASP, 6 runs (98 to 103 atoms): 287 to 2,444 s each on 16 vCPUs (AMD EPYC).", "r²SCAN response to a field in VASP, 4 runs (98 to 103 atoms): 768 to 1,969 s each on 16 vCPUs (AMD EPYC, Intel Xeon).", "r²SCAN+rVV10 force constants in VASP, 4 runs (98 to 103 atoms): 350 to 685 s each on 16 vCPUs (AMD EPYC, Intel Xeon).", "r²SCAN+rVV10 elastic constants in VASP, 5 runs (98 to 103 atoms): 951 to 1,725 s each on 16 vCPUs (AMD EPYC).", "HSE06 levels in VASP, 4 runs (98 to 103 atoms): 95 to 228 s each on 16 vCPUs (AMD EPYC).", "r²SCAN optical spectrum in VASP, 4 runs (98 to 103 atoms): 374 to 1,062 s each on 16 vCPUs (AMD EPYC, Intel Xeon).", "r²SCAN response to a field in VASP (again, by damped steps, as the Born charges had missed their sum rule), 3 runs (98 to 103 atoms): 2,146 to 3,278 s each on 16 vCPUs (AMD EPYC).", "r²SCAN+rVV10 elastic constants in VASP, with no result: 1,152 s on 16 vCPUs (AMD EPYC)."]}